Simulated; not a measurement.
{"formula": "Ti5VMn4", "space_group": "P4/mmm", "property": "magnetocrystalline anisotropy and orbital moments", "method": {"name": "r²SCAN with spin–orbit coupling, in the projected form, by second variation, summed by tetrahedra", "program": "dft", "known_error": "On 20 ferromagnetic metals in our tests, given their measured structures and orders, it had the measured easy direction for 16 and the anisotropy constant within a factor of two for 10, but another order can reverse its sign. r²SCAN has no unique form for spins that can tilt. On 60 random magnets with small cells, in the DFT code but with smearing, older PAW data and coarser k-meshes, the spin–orbit part in its multicollinear form, which we trust less, differed from the projected form's by a median of 21%, and had the other sign for 6. In the projected form, second variation came within 10% of self-consistent runs for 56 of the 58 of those that had both."}, "notes": ["The anisotropy is for 0 K, and includes the dipolar energy. We haven't tested the orbital moments against measurements.", "The remaining notes are on the crystal's structure and ground state.", "r²SCAN can give a metal moments that are too large, or that the real one lacks, and can choose the wrong order."], "structure": {"cell": {"a": 3.112, "c": 15.252}, "sites": [["Ti", "1a", 0, 0, 0], ["Ti", "2g", 0, 0, 0.1951], ["Ti", "2g", 0, 0, 0.3948], ["V", "1d", 0.5, 0.5, 0.5], ["Mn", "2h", 0.5, 0.5, 0.0988], ["Mn", "2h", 0.5, 0.5, 0.2944]], "relaxed_in": "r²SCAN", "starting_structure": "a calculated one from the Alexandria database"}, "values": {"anisotropy_constant_MJ_per_m3": -0.3, "anisotropy_energy_meV_per_magnetic_atom": -0.056, "easy_plane_at_right_angles_to": "c", "direction_is_clear_of_the_k_point_error": true, "spin_magnetisation_T": 0.19, "orbital_moments_μB": {"spins along c": {"Ti1": -0.01, "Ti2": -0.011, "Ti3": -0.012, "V": -0.019, "Mn1": 0.008, "Mn2": 0.009}, "spins along a": {"Ti1": -0.01, "Ti2": -0.011, "Ti3": -0.012, "V": -0.021, "Mn1": 0.008, "Mn2": 0.008}}}, "ground_state": {"method": "r²SCAN", "program": "dft", "energy_above_hull_meV_per_atom": 48, "magnetic_order": "ferrimagnetic"}, "notes_on_the_results": {"notes": ["In the calculated order, spins are parallel out to 3.11 Å, and opposed in all of the Mn2–V pairs at 3.14 Å and in none of the Mn1–Mn2 pairs at 4.31 Å. An element's sites are numbered as they come in the structure. The real crystal's pattern can be another.", "Spin–orbit coupling is added to the collinear state by second variation. In r²SCAN the spin moments within atomic spheres are Ti1 −0.96, Ti2 −1.00, Ti3 −0.79, V −1.73, Mn1 2.59, Mn2 2.82 μB. The magnetic atoms are taken to be those of V, Mn1 and Mn2.", "The spins lie in the plane at right angles to c. Along c they cost 0.056 meV per magnetic atom more, so K = −0.301 MJ/m³, to within about 0.006 from the k-points and how they are summed.", "In meV per magnetic atom, the energy along a less that along c is made of −0.0242 from spin–orbit coupling in second variation with smearing, −0.0001 from removing the smearing and −0.0312 from the dipolar fields between the atoms (without a sample's shape). Half the change in each element's spin–orbit energy is Ti −0.0099, V +0.0051, Mn −0.0199. That splits what two elements cause together equally between them, and would add up to the first part if second order were exact.", "Orbital moments are means over a site's atoms, projected on orthogonalised (Löwdin) atomic orbitals, in second variation, and positive where parallel to the atom's spin.", "The anisotropy field 2|K|/M would be 4.0 T, but no field, magnetic hardness or energy product is given as a value where μ₀M is under 0.2 T.", "The dipolar part is summed over the spin density of the run without spin–orbit coupling. It leaves out each atom's field on itself, taking an atom to be all the points that lie nearest to it. With touching spheres as the atoms, it would be −0.0298 meV per magnetic atom, in place of −0.0312.", "In its projected form, r²SCAN sees the spin density only along the direction that is being tested, so a tilt of the spins away from that direction has no exchange field.", "The moments in this calculation differ from the ground state's by up to 0.12 μB, so it may be in another electronic state, with another anisotropy.", "The finest k-mesh has 2,304 points. The directions' energies are summed on it by tetrahedra, which have no smearing but converge more slowly with the k-mesh. The density, the spin and orbital moments and the elements' shares have a Gaussian smearing of 0.1 eV. The PAW data and the cutoff, of 528 eV, are the defaults of the DFT code."]}, "run_times": {"this_property": ["r²SCAN single point (10 atoms, 288 k-points, spin-polarised): 31 s on 4 vCPUs (Intel Xeon).", "NumPy and SciPy, dipolar sum over the spin density: 7 s on 4 vCPUs (Intel Xeon).", "r²SCAN single point with force-theorem magnetic anisotropy, continued from the converged state (10 atoms, 288 k-points, 2,304-point k-mesh for the non-self-consistent bands, spin-polarised): 4.5 min on 4 vCPUs (Intel Xeon).", "Together these used 20 vCPU-minutes."]}}